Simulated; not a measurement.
{"formula": "C4H6AuClN2", "space_group": "P-1", "property": "effective masses", "method": {"name": "r²SCAN+rVV10 without spin–orbit coupling or phonons, as the bare bands' conductivity masses, averaged over each edge's carriers at 300 K", "program": "The DFT code and BoltzTraP2 26.3.1", "known_error": "We have no test on crystals of molecules or on bands as narrow as its electrons', whose masses depend strongly on the functional, and whose real carriers often hop as small polarons."}, "notes": ["A carrier's mass is the harmonic mean over directions.", "The distance to the next band is the least at one k-point, among the states within 0.1 eV of the edge.", "Spin–orbit coupling on its heavy atoms can change the masses markedly.", "Coordinates of k are in the reciprocal axes of the conventional cell.", "The remaining notes are on the crystal's structure and ground state.", "In a crystal of molecules, the gap in r²SCAN+rVV10 was typically 35 to 45% narrower than by G₀W₀ in our tests.", "With spin–orbit coupling a gap in r²SCAN+rVV10 is usually too narrow, so it needn't be nearer the real one than the gap without."], "structure": {"cell": {"a": 8.996, "b": 8.742, "c": 9.932, "alpha": 66.74, "beta": 81.02, "gamma": 61.16}, "sites": [["Au", "1a", 0, 0, 0], ["Au", "1f", 0.5, 0, 0.5], ["Au", "2i", 0.1949, 0.9709, 0.6809], ["C", "2i", 0.069, 0.2333, 0.1132], ["C", "2i", 0.1701, 0.4189, 0.1759], ["C", "2i", 0.2701, 0.1207, 0.9733], ["C", "2i", 0.3075, 0.2293, 0.016], ["C", "2i", 0.3308, 0.6327, 0.2654], ["C", "2i", 0.3435, 0.328, 0.6019], ["C", "2i", 0.3797, 0.8207, 0.3708], ["C", "2i", 0.3905, 0.4187, 0.6579], ["N", "2i", 0.1209, 0.1246, 0.0347], ["N", "2i", 0.1793, 0.2992, 0.1034], ["N", "2i", 0.4356, 0.6774, 0.3251], ["N", "2i", 0.4883, 0.1789, 0.5847], ["H", "2i", 0.0439, 0.7358, 0.824], ["H", "2i", 0.0389, 0.4966, 0.2009], ["H", "2i", 0.2172, 0.5154, 0.1023], ["H", "2i", 0.2034, 0.6893, 0.3058], ["H", "2i", 0.2191, 0.3585, 0.5722], ["H", "2i", 0.2475, 0.3323, 0.2779], ["H", "2i", 0.2474, 0.9152, 0.3753], ["H", "2i", 0.3357, 0.044, 0.902], ["H", "2i", 0.3184, 0.5418, 0.6857], ["H", "2i", 0.327, 0.6921, 0.1457], ["H", "2i", 0.3872, 0.4808, 0.3014], ["H", "2i", 0.4106, 0.2643, -0.0065], ["Cl", "2i", 0.016, 0.2257, 0.494], ["Cl", "2i", 0.3665, 0.7058, 0.8671]], "relaxed_in": "r²SCAN+rVV10", "starting_structure": "a measured one from the Crystallography Open Database"}, "values": {"electron_mass_mₑ": 5.5, "electron_masses_by_direction_mₑ": {"at 11° from [110]": 4.4, "at 25° from [1−1−1]": 5.2, "at 18° from [1−11]": 8.0}, "electron_density_of_states_mass_mₑ": 7.5, "effective_density_of_conduction_states_at_300_K_per_cm3": 5.2e+20, "conduction_bottom_at": "zone-boundary point k = (0, 0.5, 0)", "distance_to_the_next_conduction_band_eV": 0.02, "hole_mass_mₑ": 1.5, "hole_masses_by_direction_mₑ": {"at 2° from [10−1]": 0.53, "at 10° from the normal to the ac plane": 7.8, "at 11° from [111]": 17}, "hole_density_of_states_mass_mₑ": 2.8, "effective_density_of_valence_states_at_300_K_per_cm3": 1.2e+20, "valence_top_at": "zone-boundary point k = (0, 0.5, 0)", "distance_to_the_next_valence_band_eV": 0.65}, "ground_state": {"method": "r²SCAN+rVV10", "program": "dft", "energy_above_hull_meV_per_atom": 242, "magnetic_order": "none"}, "notes_on_the_results": {"notes": ["The remaining notes are on the crystal's structure and ground state.", "Its volume ends 8% smaller and its cell's b ends 7% shorter than in the measured structure from which it began. The calculation leaves out thermal and zero-point expansion."]}, "run_times": {"this_property": ["r²SCAN+rVV10 single point with band energies, 6 runs (56 atoms, 3×3×3 k-mesh): from 9 s (bands at 1 k-point) to 1.9 min (bands at 320 k-points) on 16 vCPUs, summing to 5.5 min.", "BoltzTraP2, band interpolation and Boltzmann transport (56 atoms, 6 bands, 575 irreducible k-points): 6 s on 4 vCPUs (Intel Xeon).", "Together these used 89 vCPU-minutes."]}}